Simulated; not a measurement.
{"fragment": "F", "formula": "F", "covered_by": "B*, 26 in the cell, or 23.4 a nm²", "face": "Mo(321)", "about": "Part of a network of reactions for the thermal atomic layer deposition of Mo on itself. The slab was cut from the crystal at rev-vdW-DF2's lattice (a = 3.149 Å), and is 8.2 Å thick, with its lowest 45% of atoms held. It has narrow (110) terraces, between close-packed steps. In rev-vdW-DF2's tests of this slab with Cl, CO and an adatom, a finer k-mesh than the energies' moved an energy of adsorption by up to 0.02 eV (0.9%), a wider cell (where the site was the same) by 0.010 eV (0.5%), and more held layers by 0.007 eV (0.4%), where the percentages are of those energies' mean size.", "method": "Plane-wave PAW DFT in our DFT code. rev-vdW-DF2 made the structures and vibrations, from starts that learned potentials proposed, and r²SCAN+rVV10, optB88-vdW and RPBE are single points on those structures. optB88-vdW is close kin to rev-vdW-DF2, so their agreement shows little. RPBE has no dispersion, so it binds large fragments too weakly, to the slab and to each other. A star marks what is adsorbed. Energies are electronic, with no zero-point energy unless they say so. PET-MAD ran with D3 dispersion. The slab is Mo66, with its lowest 30 atoms held, in a cell of 1.11 nm² by 25 Å, with a dipole correction. Its k-mesh is 2×2 shifted for structures and 3×3 for energies, which are extrapolated from a Gaussian smearing of 0.2 eV. Each energy had a search for lower electronic states. rev-vdW-DF2's also tested for a magnet, and the other methods have spin only where it found one. In a bond or a structure the slab's atoms are marked (s) and the layer's (l), and z is from the slab's highest atom under the layer alone. Atoms count as bonded within 1.22 times the sum of their covalent radii plus 0.1 Å, and hollows of different stacking aren't told apart. Wavenumbers are with the slab held still, so by the reduced mass the stretch of a bond to one of its atoms is too low, by up to about half where that atom is much the lighter. The layer is held still too, so the stretch of a heavy atom's bond to one of its light atoms can be several times too low. The layer serves as the surface. Its atoms stay near their places in the lowest arrangement found in which all touch the slab, and none of the slab's moves by over about 1.8 Å. Each energy is taken against that layer alone. Whatever the equation names is added to the whole layer. Whether such a layer would form, or last at a process's temperature, isn't tested here.", "the_layer_alone_in_rev-vdW-DF2": {"copies_by_their_bonds": {"B to 3 Mo": 17, "B to 4 Mo": 5, "B to 5 Mo": 3, "B to 2 Mo": 1}, "contacts_of_bonding_length_between_copies": {"B–B": 41}, "it_rebuilds_the_face": "It moves atoms of the slab by up to about 1.4 Å."}, "known_errors": ["Against 9 binding energies of H, O and small molecules on Ru, Rh and Ir, derived from measurements, the mean absolute error was 0.33 eV (29% of the mean size) in rev-vdW-DF2, 0.49 (43%) in r²SCAN+rVV10, 0.33 (29%) in optB88-vdW and 0.29 (25%) in RPBE. In rev-vdW-DF2, all of them were too strong. RPBE's error is mostly that of NH₃ and two alkanes, which it binds too weakly or not at all. In rev-vdW-DF2, 7 differences between them of over 0.2 eV (0.61 on average) were 25% off, and 100% had the right sign. So rev-vdW-DF2 missed our pass mark (0.2 eV and 25%, with differences under 50% off and 85% right in sign). Trends between faces are barely tested. No measured case had a halogen, a precursor or a large ligand, or was on Mo or a compound.", "That check is of clean faces. Among spectators only two values were checked, water's binding among O on Ru and CO's barrier to burning among O on Rh (with 0.44 of a layer, against the measured 0.5), and the mean absolute error was 0.18 eV (20% of the mean size) in rev-vdW-DF2, 0.33 (37%) in r²SCAN+rVV10, 0.18 (21%) in optB88-vdW and 0.27 (30%) in RPBE. These are too few for a pass.", "A lower arrangement may exist. A fragment that is no step's reactant has seldom had such a start.", "Of 161 random states and tops on covered faces, a search twice as long from another seed found one lower by over 0.1 eV for 29 (18%), by 1.12 eV at most, and only a higher one for 25. It found one for 1 of the 2 that had none.", "In 14 random cases with no spin in the narrower cells, VASP's r²SCAN+rVV10 gave the saddles' heights over their two ends within 0.008 eV of this program's on average (1.0% of their mean size), and 0.04 eV at worst."], "search": "The learned potential PET-MAD relaxed 32 starts. Another learned potential relaxed the lowest again, with more starts. DFT relaxed 5 of the proposed structures.", "reaction": "F(g) → F*", "its_energy_eV": {"covered": {"rev-vdW-DF2": -4.98, "r²SCAN+rVV10": -4.75, "optB88-vdW": -5.06, "RPBE": -4.52, "range": "0.54 eV, 11% of their mean size (0.31 eV without RPBE)", "signs": "agree"}, "clean": {"rev-vdW-DF2": -5.81, "r²SCAN+rVV10": -5.81, "optB88-vdW": -5.79, "RPBE": -5.36}}, "rise_from_the_clean_face_eV": {"rev-vdW-DF2": 0.83, "r²SCAN+rVV10": 1.05, "optB88-vdW": 0.73, "RPBE": 0.84, "range": "0.32 eV, 37% of their mean size (0.32 eV without RPBE)", "signs": "agree"}, "in_rev-vdW-DF2": {"bonded": "F to 1 B", "bonded_on_the_clean_face": "F to 2 Mo", "bonds_to_the_slab_Å": {"F1–B(l)": [1.33]}, "bader_charge_e": -0.83, "work_function_eV": {"the_layer_alone": 5.23, "with_it": 5.46}, "structure_Å": "F1 0.00 0.00 2.98; B(l) -0.08 -0.01 1.65"}, "notes_on_the_results": {"doubts": ["F* moves an atom of the slab or the layer by 0.9 Å, so it doesn't simply lie on the face as that was cut."]}, "run_times": ["a search for a fragment's layers with the learned potential PET-MAD (92 atoms): 2,033 s on 16 vCPUs (AMD EPYC).", "anneals by molecular dynamics, and relaxations with a learned potential, and not DFT (92 atoms): 114 s on one shared H100.", "relaxations with a learned potential, and not DFT, 2 runs (92 to 93 atoms): 2 to 7 s each on one shared H100.", "rev-vdW-DF2 relaxation of a slab in our DFT code, 10 runs (92 to 93 atoms): 75 to 317 s each on 16 vCPUs (AMD EPYC, Intel Xeon).", "rev-vdW-DF2 single point on a slab in our DFT code, with a search for lower electronic states, 6 runs (92 to 93 atoms): 32 to 2,068 s each on 16 vCPUs (AMD EPYC, Intel Xeon).", "a search for a fragment's poses with the learned potential PET-MAD (93 atoms): 77 s on 16 vCPUs (Intel Xeon).", "r²SCAN+rVV10 single point on a slab in our DFT code, with a search for lower electronic states, 3 runs (92 to 93 atoms): 266 to 341 s each on 16 vCPUs (AMD EPYC, Intel Xeon).", "optB88-vdW single point on a slab in our DFT code, with a search for lower electronic states, 3 runs (92 to 93 atoms): 59 to 284 s each on 16 vCPUs (AMD EPYC, Intel Xeon).", "RPBE single point on a slab in our DFT code, with a search for lower electronic states, 3 runs (92 to 93 atoms): 66 to 769 s each on 16 vCPUs (AMD EPYC, Intel Xeon).", "rev-vdW-DF2 force constants of an adsorbate by finite differences in our DFT code (93 atoms): 330 s on 16 vCPUs (Intel Xeon)."]}